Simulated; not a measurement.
{"formula": "Li2VBr2Cl2", "space_group": "Cmmm", "property": "electric field gradients and quadrupole couplings", "method": {"name": "r²SCAN+U (U = 1 eV on V)", "program": "dft", "known_error": "In our tests on 74 crystals, none a known magnet or with a U, 83 quadrupole couplings lay typically 10% from the measured ones, but small ones can be far off, and in four salts with nearly degenerate d orbitals Fe's Mössbauer splittings were mostly 1.6 to 3 times too large."}, "notes": ["The gradients are for atoms at rest. Vzz is the tensor's principal value of largest size. A coupling is the size of eQVzz/h, for the isotope's tabulated quadrupole moment Q (Stone, IAEA, INDC(NDS)-0833, 2021).", "The gradients are those of the magnetic state, whose order, uneven filling of the orbitals or slight distortion can give a site a gradient or an asymmetry that the structure's symmetry forbids. Where it makes a site's atoms differ, the largest is given. An NQR line leaves out the hyperfine field of that order, which would split it.", "The remaining notes are on the crystal's structure and ground state.", "In our tests on five chlorides and bromides, the gap in r²SCAN with a U was up to 1.5 eV too narrow.", "r²SCAN+U can choose the wrong magnetic order, or give one to a crystal that really has none."], "caution": "Some of these results are doubtful; see the notes after them.", "structure": {"cell": {"a": 7.399, "b": 10.869, "c": 3.703}, "sites": [["Li", "4e", 0.25, 0.25, 0], ["V", "2c", 0.5, 0, 0.5], ["Br", "4g", 0.2468, 0, 0], ["Cl", "4j", 0, 0.2688, 0.5]], "relaxed_in": "r²SCAN+U (U = 1 eV on V)", "starting_structure": "a calculated one, made by putting other elements into a structure from the Materials Project or the Crystallography Open Database and relaxing it with the learned potential PET-OMat"}, "values": {"sites": {"Li": {"Vzz_1e21_V_per_m2": 0.008, "asymmetry": 0.06, "isotope": "7Li", "quadrupole_coupling_size_MHz": 0.0077, "highest_NQR_line_MHz": 0.0038}, "V": {"Vzz_1e21_V_per_m2": -0.31, "asymmetry": 0.83, "isotope": "51V", "quadrupole_coupling_size_MHz": 0.387, "highest_NQR_line_MHz": 0.077}, "Br": {"Vzz_1e21_V_per_m2": -3.81, "asymmetry": 0.24, "isotope": "79Br", "quadrupole_coupling_size_MHz": 28.4, "highest_NQR_line_MHz": 14.4}, "Cl": {"Vzz_1e21_V_per_m2": 2.0, "asymmetry": 0.02, "Vzz_axis": "along b (towards a neighbouring V)", "isotope": "35Cl", "quadrupole_coupling_size_MHz": 3.94, "highest_NQR_line_MHz": 1.97}}}, "ground_state": {"method": "r²SCAN+U", "program": "dft", "energy_above_hull_meV_per_atom": 10, "magnetic_order": "antiferromagnetic"}, "notes_on_the_results": {"notes": ["By Löwdin's projections, Cl's p orbital along the axis of Vzz holds 1.85 electrons, and the two across it 1.92 each on average. These counts move charge from anions to cations, so they compare only between sites with like neighbours, and to about 0.03 electron. In our tests an imbalance of under 0.2 electron followed the gradient poorly.", "Where the asymmetry is near 1, Vzz's sign and axis say little.", "The remaining notes are on the crystal's structure and ground state.", "The crystal's relaxation began in space group C2/m with 7 atoms in the primitive cell, and ended within 0.03 Å of the higher symmetry of space group Cmmm."]}, "run_times": {"this_property": ["r²SCAN+U single point with electric field gradients (14 atoms, 128 k-points, spin-polarised): 8 s on 16 vCPUs (AMD EPYC).", "r²SCAN+U single point (14 atoms, 128 k-points, spin-polarised): 34 s on 16 vCPUs (Intel Xeon).", "Together these used 11 vCPU-minutes."]}}